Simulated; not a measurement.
{"formula": "Sr8MgPt2", "space_group": "C2/m", "property": "electric field gradients and quadrupole couplings", "method": {"name": "r²SCAN", "program": "dft", "known_error": "These runs use's own PAW data, which differ from the ground state's."}, "notes": ["The gradients are for atoms at rest. Vzz is the tensor's principal value of largest size. A coupling is the size of eQVzz/h, for the isotope's tabulated quadrupole moment Q (Stone, IAEA, INDC(NDS)-0833, 2021). A site's number counts its element's sites in the structure's order.", "Spin–orbit coupling is left out, which can move the gradients at and beside Pt. In our tests it moved some heavy elements' by next to nothing, and Bi's in Bi₂Se₃ by over half.", "We haven't compared a gradient at Pt with measurement, so the known error doesn't cover it."], "caution": "Some of these results are doubtful; see the notes after them.", "values": {"sites": {"Sr1": {"Vzz_1e21_V_per_m2": -6.26, "asymmetry": 0.27, "isotope": "87Sr", "quadrupole_coupling_size_MHz": 46.2, "highest_NQR_line_MHz": 7.65}, "Sr2": {"Vzz_1e21_V_per_m2": 6.26, "asymmetry": 0.03, "isotope": "87Sr", "quadrupole_coupling_size_MHz": 46.2, "highest_NQR_line_MHz": 7.7}, "Sr3": {"Vzz_1e21_V_per_m2": 3.35, "asymmetry": 0.88, "isotope": "87Sr", "quadrupole_coupling_size_MHz": 24.7, "highest_NQR_line_MHz": 3.85}, "Mg": {"Vzz_1e21_V_per_m2": -0.96, "asymmetry": 0.2, "isotope": "25Mg", "quadrupole_coupling_size_MHz": 4.62, "highest_NQR_line_MHz": 1.38}, "Pt": {"Vzz_1e21_V_per_m2": -5.29, "asymmetry": 0.09, "Vzz_axis": "at 70° to its shortest bond (to Sr)"}}}, "structure": {"cell": {"a": 9.77, "b": 14.376, "c": 6.244, "beta": 101.67}, "sites": [["Sr", "4g", 0, 0.2524, 0], ["Sr", "4i", 0.3848, 0, 0.2165], ["Sr", "8j", 0.1952, 0.1365, 0.5834], ["Mg", "2a", 0, 0, 0], ["Pt", "4h", 0, 0.3146, 0.5]], "relaxed_in": "r²SCAN", "starting_structure": "a calculated one from the Alexandria database"}, "ground_state": {"method": "r²SCAN", "program": "dft", "energy_above_hull_meV_per_atom": 87, "magnetic_order": "none"}, "notes_on_the_results": {"notes": ["By Löwdin's projections in the DFT code, Pt's d orbitals hold 9.19 electrons, and dxy + dx²−y² − (dxz + dyz)/2 − dz² is −0.01, with z along the axis of Vzz. These counts move charge from anions to cations, so they compare only between sites with like neighbours, and to about 0.03 electron. A positive imbalance makes Vzz more positive, but uneven p orbitals, which aren't counted, often outweigh it.", "The gradient at Pt is what is left of large parts that cancel.", "At Sr1, Sr2, Sr3 and Mg, a coarser mesh of k-points may change the gradient by up to a quarter, or by 0.04 × 10²¹ V/m² where it is small.", "Where the asymmetry is near 1, Vzz's sign and axis say little."]}, "run_times": {"this_property": ["r²SCAN single point with electric field gradients (11 atoms, 490 k-points): 3.0 min on 4 vCPUs (Intel Xeon).", "r²SCAN single point with electric field gradients on a coarser k-mesh as a check (11 atoms, 216 k-points): 38 s on 4 vCPUs (Intel Xeon).", "r²SCAN single point (11 atoms, 216 k-points): 30 s on 16 vCPUs (Intel Xeon).", "Together these used 23 vCPU-minutes."]}}